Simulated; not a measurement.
{"formula": "VMoTeSe3", "space_group": "P3m1", "property": "magnetic moments under pressure", "method": {"name": "r²SCAN+rVV10, from cells of slightly less and more volume with the shape and atoms relaxed, at 0 K", "program": "dft", "known_error": "In our tests of r²SCAN on three strongly magnetic metals, the net moment's fall with pressure was within 12% of the measured one in two of them, but three times too small in YFe₂, and in 29 crystals whose d ln m/d ln V was 1 or more, another meta-GGA found no magnetic order in half, and typically differed by a factor of two in the rest."}, "notes": ["Its molecules, chains or layers are only weakly bound to one another, so the modulus, and any slope per GPa, is rough.", "The values leave out spin–orbit coupling.", "The remaining notes are on the crystal's structure and ground state.", "Without a U, r²SCAN+rVV10 can turn an insulating sulfide or selenide with moments into a metal, as r²SCAN did GaV₄S₈ in our tests, though most such metals had no gap in HSE06 either.", "r²SCAN+rVV10 can give a metal moments that are too large, or that the real one lacks, and can choose the wrong order."], "caution": "The crystal's structure or ground state is in some doubt; see the notes after the results.", "values": {"log_moment_slope_with_log_volume": 0.43, "hydrostatic_bulk_modulus_GPa": 36.6}, "structure": {"cell": {"a": 3.387, "c": 13.152}, "sites": [["V", "1a", 0, 0, 0], ["Mo", "1b", "1/3", "2/3", 0.518], ["Te", "1a", 0, 0, 0.3758], ["Se", "1a", 0, 0, 0.6403], ["Se", "1b", "1/3", "2/3", 0.1194], ["Se", "1b", "1/3", "2/3", 0.8811]], "relaxed_in": "r²SCAN+rVV10", "starting_structure": "a calculated one, made by putting other elements into a structure from the Materials Project or the Crystallography Open Database and relaxing it with the learned potential PET-OMat"}, "ground_state": {"method": "r²SCAN+rVV10", "program": "dft", "energy_above_hull_meV_per_atom": 79, "magnetic_order": "ferromagnetic", "kind_of_order_is_decided_in_this_method": false}, "notes_on_the_results": {"notes": ["With 2% less and more volume (steps of 0.02 in ln V), and the shape and atoms relaxed, in the same magnetic order, the pressure changes by +0.82 and −0.64 GPa, which is a bulk modulus of 36.6 GPa. Each 1% of volume changes a by 0.14% and c by 0.73%.", "The integral of the spin density's size, which is 0.28 μB per atom, changes by −0.91% when squeezed and by +0.80% when stretched, so d ln m/d ln V is 0.43. The net moment changes by +0.007 and −0.004 μB per formula unit.", "The remaining notes are on the crystal's structure and ground state.", "The crystal's relaxation moved far from the starting structure.", "The magnetic order is undecided, since the lowest states are too close to rank with confidence.", "The V ions lie on a symmetry axis and, by a rough count from the net moment, may have their d level partly filled, and no run started from a Jahn–Teller distortion that alternates from ion to ion. So r²SCAN+rVV10 could have missed a gap that needs such a distortion, or an order of the orbitals or charges."]}, "run_times": {"this_property": ["r²SCAN+rVV10 relaxation in a fixed cell, 5 runs (6 atoms, 900 k-points, spin-polarised): from 16 s (1 step) to 39 s (5 steps) on 16 vCPUs (AMD EPYC), summing to 2.3 min."]}}